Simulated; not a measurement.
{"molecule": "Cu(PH3)", "what": "How (phosphine)copper ionises, takes up an electron and breaks into ions, in the gas", "formula": "H3CuP", "ligands": {"PH3": "phosphine"}, "about": "Each species is calculated as one molecule in vacuum, in its lowest form found. Molecules are chosen to fill series, and some have never been made.", "series": ["The ions of M(PH3), in the gas", "The ions of CuL (L neutral), in the gas", "Ions by the loss of PH3 from M(PH3), in the gas", "Ions by the loss of L from CuL (L neutral), in the gas"], "method": {"program": "PySCF 2.15.1, with density fitting. Our own code converges most of its orbitals, by direct minimisation, moves the atoms, and does some of its sums in a faster order.", "structures": "Relaxed in ωB97X-D3(BJ) and def2-TZVP (def2-SVP on C and H past 12 atoms), with core potentials beyond Kr, and with diffuse s and p functions for an anion. Differences of its forces gave the harmonic vibrations. Hirshfeld's charges and spins rest on spherical, spin-restricted Hartree–Fock atoms in their ground configurations, with fractional fillings.", "search": "A neutral's shapes, conformers and spins were searched with the learned potential OrbMol-v2, and then with DFT. Each ion was relaxed in its likely spins, first in def2-SVP, from the neutral's structure, from forms that the potential proposed and, with up to 8 atoms, from stretched and bent ones. It's the lowest form that any start reached, even if its bonds changed. Other isomers weren't searched for, and may lie lower.", "energies": "Differences of single points on those structures, with all electrons and scalar relativity (X2C), in x2c-TZVPPall with diffuse s, p and d functions (on H, x2c-TZVPall with a diffuse s). Each electronic state is the lowest found in ωB97X-D3(BJ), and the other methods start from it. Open shells are unrestricted, and so is a singlet where that was found to lower it. The main method is ωB97M-V, whose VV10 term is added after convergence, and B2GP-PLYP is a double hybrid. Each species has the spin that is lowest in ωB97M-V, unless all three other functionals put another lower. PBE0, and r²SCAN more so, tend to spread a hole or an extra electron too widely, which makes such ions too stable. An anion counts only if it holds its electron, in ωB97M-V and at its own structure, since the energy of one that doesn't depends on the basis.", "CCSD(T)": "On BHandHLYP's determinant of the same state, in x2c-QZVPPall with diffuse s to f functions (on H, x2c-TZVPPall with diffuse s and p). The empty orbitals are cut to the natural ones with fillings over about 10⁻⁴, and MP2 adds the rest. The valence is correlated, with the outer core of groups 1 to 12 and the filled d shell of groups 13 and 14. It isn't extrapolated to a complete basis.", "shared_terms": "Every method's value includes the same spin–orbit shift, from two-component X2C with Boettger's screening, in a split-valence basis, with 30% exact and 70% non-collinear Slater exchange, whose spin part is scaled where a transition metal's spin would otherwise change. In tests that scaling itself lowered a state by up to 0.14 eV (2% of an ionisation energy), and which states had it isn't recorded. The shift can also miss much of a degenerate level's lowering, which matters most in small radicals of heavy metals. Adiabatic values and thresholds are for 0 K, with the same unscaled zero-point energies. Vertical ones have none. An affinity is positive where the anion lies below the neutral.", "neutrals_whose_search_was_refined_in_PBE0-D3(BJ)_in_dft": ["PH3"]}, "checks_against_measurements": ["On 24 measured vertical ionisation energies of transition metals' compounds (d⁰ and d¹⁰ halides and oxides, metallocenes and two carbonyls), ωB97M-V is off by a mean of 0.22 eV (2.3%), which passes the limit of 5% that was set beforehand, as do its trends. It had no case like this one, so this counts as unchecked.", "On 23 measured adiabatic ionisation energies of transition metals' compounds (small oxides, carbonyls, Cp compounds and three monofluorides), ωB97M-V is off by a mean of 0.22 eV (2.9%), which passes the limit of 5% that was set beforehand, as do its trends. It had no case like this one, so this counts as unchecked.", "On 36 measured adiabatic electron affinities of transition metals' compounds (mostly oxides and carbonyls, with only two halides), ωB97M-V is off by a mean of 0.20 eV (9.8%), which passes the limit of 12% that was set beforehand, as do its trends. It had no case like this one, so this counts as unchecked.", "On 14 measured vertical detachment energies (two thirds of them of metal halides' closed-shell anions), ωB97M-V is off by a mean of 0.13 eV (2.7%), but that is too few to judge. It gave no value for 1 more. Its mean signed error is -2.0%, and its largest is 0.22 eV. Its differences between related molecules are 17% off, and 5 of the 5 that are clearly not zero have the right sign. The other methods' mean errors are PBE0-D3(BJ) 11.1% on 14, r²SCAN-D4 15.0% on 14, B2GP-PLYP-D3(BJ) 5.4% on 14, CCSD(T) 1.2% on 14.", "On 16 measured thresholds of dissociative ionisation (of halomethanes, three hydrides and three carbonyls), ωB97M-V is off by a mean of 0.25 eV (2.1%), which passes the limit of 3% that was set beforehand, as do its trends. It had no case like this one, so this counts as unchecked.", "Vertical affinities and the other thresholds have no check of their own."], "check_of_the_search": "120 of these molecules, of up to 25 atoms, were drawn at random and calculated again from other starts, with twice the search. Of 63 main-group ones, 59 kept their ionisation energies and adiabatic affinity within 0.05 eV (about 0.5% of an ionisation energy), and in 1 a value changed by over 0.2 eV or only one search found the ion. Of 57 with a transition metal, 54 kept their ionisation energies and adiabatic affinity within 0.05 eV (about 0.5% of an ionisation energy), and in none a value changed by over 0.2 eV or only one search found the ion.", "check_in_a_second_code": "Psi4 1.11 repeated ωB97M-V's single points for 56 small molecules drawn at random, from its own first guess and with no search for the electronic state. Of 99 adiabatic ionisation energies and affinities, 88 agree within 0.02 eV (about 0.2% of an ionisation energy, or 1% of an affinity), and 9 differ by over 0.1 eV. In 8 of those Psi4's total energies are the higher, as they would be if it stopped in a higher state. The median difference is 0.3 meV. ", "ionisation": {"vertical_ionisation_energy": {"eV": {"ωB97M-V": 5.79, "PBE0-D3(BJ)": 5.95, "r²SCAN-D4": 6.22, "B2GP-PLYP-D3(BJ)": 5.87, "CCSD(T)": 5.87}, "agreement": "They agree on its sign, and span 0.43 eV (7% of ωB97M-V's).", "of_which_eV": {"spin–orbit": 0.0}}, "adiabatic_ionisation_energy": {"eV": {"ωB97M-V": 5.73, "PBE0-D3(BJ)": 5.88, "r²SCAN-D4": 6.11, "B2GP-PLYP-D3(BJ)": 5.79, "CCSD(T)": 5.79}, "agreement": "They agree on its sign, and span 0.38 eV (7% of ωB97M-V's).", "of_which_eV": {"zero-point": 0.05, "spin–orbit": 0.0}}, "the_ion's_relaxation_from_the_neutral's_structure_in_ωB97M-V_eV": -0.11, "the_orbital_that_is_emptied_in_ωB97M-V": {"percent_on": {"Cu 4s": 78, "P 3s": 7, "P 3p": 6, "beyond the free atoms' filled and partly filled shells": 8}, "rms_radius_Å": 2.0, "without_that_electron_it_is_a": "singlet"}}, "attachment": {"vertical_electron_affinity": {"eV": {"ωB97M-V": 0.28, "PBE0-D3(BJ)": 0.36, "r²SCAN-D4": 0.39, "B2GP-PLYP-D3(BJ)": 0.33}, "of_which_eV": {"spin–orbit": 0.0}}, "anion's_vertical_detachment_energy": {"the_ion_is": "loosely held pieces", "eV": {"ωB97M-V": 1.21, "PBE0-D3(BJ)": 1.24, "r²SCAN-D4": 1.4, "B2GP-PLYP-D3(BJ)": 1.19, "CCSD(T)": 1.37}, "agreement": "They agree on its sign, and span 0.21 eV (17% of ωB97M-V's).", "of_which_eV": {"spin–orbit": 0.0}}, "the_extra_electron's_orbital_in_the_relaxed_anion_in_ωB97M-V": {"percent_on": {"Cu 4s": 97}, "rms_radius_Å": 2.3, "without_that_electron_it_is_a": "doublet"}, "notes": ["Cu(PH3)⁻ has 1 stretched or broken Cu–P bond (4.15 Å). Without the long bond, its pieces are Cu (Hirshfeld charge -0.86) and PH3 (Hirshfeld charge -0.14).", "A spectrum is unlikely to show the adiabatic value, since that form is so unlike the neutral, and a barrier may lie between them.", "In the search's def2-SVP, the lowest form with the neutral's bonds is a singlet 0.1 eV higher, which may not be a minimum."]}, "breaking": {"a_threshold_is": "The least energy that an electron has to bring, for two parts at rest in their lowest forms. An ion can appear later than that, since no barrier or rate of breaking is calculated, and attachment happens only at the molecule's resonances, which aren't calculated either. A negative threshold means that the step gives out energy. To break a bond into neutrals or an ion pair, an electron usually has to excite the molecule first, which can take several eV more than the energy given. Only the breaks that are listed were calculated, and another, such as one within a ligand or the loss of H2 or HX, may need less.", "breaks": [{"parts": [{"species": "Cu", "name": "copper atom", "spins": {"Cu": "doublet", "Cu⁺": "singlet", "Cu⁻": "singlet"}, "in_ωB97M-V_eV": {"adiabatic ionisation energy": 7.7, "adiabatic electron affinity": 1.09}}, {"species": "PH3", "name": "phosphine", "spins": {"PH3": "singlet", "PH3⁺": "doublet"}, "in_ωB97M-V_eV": {"adiabatic ionisation energy": 9.85}, "notes": ["No form of PH3⁻ was found that holds its electron and lies less than 1 eV above PH3, in ωB97X-D3(BJ) and without zero-point energy."]}], "thresholds": [{"bond dissociation energy at 0 K": "Cu(PH3) → Cu + PH3", "eV": {"ωB97M-V": 0.42, "PBE0-D3(BJ)": 0.49, "r²SCAN-D4": 0.76, "B2GP-PLYP-D3(BJ)": 0.49, "CCSD(T)": 0.48}, "agreement": "They agree on its sign, and span 0.34 eV (81% of ωB97M-V's).", "of_which_eV": {"zero-point": -0.04, "spin–orbit": 0.0}}, {"dissociative ionisation": "e⁻ + Cu(PH3) → Cu⁺ + PH3 + 2 e⁻", "eV": {"ωB97M-V": 8.11, "PBE0-D3(BJ)": 8.48, "r²SCAN-D4": 9.04, "B2GP-PLYP-D3(BJ)": 8.32, "CCSD(T)": 8.22}, "agreement": "They agree on its sign, and span 0.93 eV (11% of ωB97M-V's).", "of_which_eV": {"zero-point": -0.04, "spin–orbit": 0.0}}, {"dissociative ionisation": "e⁻ + Cu(PH3) → Cu + PH3⁺ + 2 e⁻", "eV": {"ωB97M-V": 10.26, "PBE0-D3(BJ)": 10.21, "r²SCAN-D4": 10.44, "B2GP-PLYP-D3(BJ)": 10.18, "CCSD(T)": 10.29}, "agreement": "They agree on its sign, and span 0.26 eV (3% of ωB97M-V's).", "of_which_eV": {"zero-point": -0.05, "spin–orbit": 0.0}}, {"dissociative attachment": "e⁻ + Cu(PH3) → Cu⁻ + PH3", "eV": {"ωB97M-V": -0.67, "PBE0-D3(BJ)": -0.6, "r²SCAN-D4": -0.48, "B2GP-PLYP-D3(BJ)": -0.57, "CCSD(T)": -0.75}, "of_which_eV": {"zero-point": -0.04, "spin–orbit": 0.0}}, {"ion pair": "e⁻ + Cu(PH3) → Cu⁻ + PH3⁺ + e⁻", "eV": {"ωB97M-V": 9.17, "PBE0-D3(BJ)": 9.12, "r²SCAN-D4": 9.19, "B2GP-PLYP-D3(BJ)": 9.11, "CCSD(T)": 9.06}, "agreement": "They agree on its sign, and span 0.13 eV (1% of ωB97M-V's).", "of_which_eV": {"zero-point": -0.05, "spin–orbit": 0.0}}]}], "notes": ["In ωB97M-V the lowest dissociative ionisation here is e⁻ + Cu(PH3) → Cu⁺ + PH3 + 2 e⁻, at 8.11 eV. It's the lowest in the other methods too."]}, "structures": [{"species": "Cu(PH3)", "spin": "doublet", "⟨S²⟩_in_ωB97M-V": 0.75, "starts_relaxed": {"by the learned potential": 32, "by DFT": 6}, "in_ωB97X-D3(BJ)": {"parts": [{"part": "Cu", "count": 1, "Hirshfeld_charge_e": -0.13, "Hirshfeld_spin": 0.88}, {"part": "PH3", "count": 1, "distances_Å": {"Cu–P": 2.318}, "Hirshfeld_charge_e": 0.13, "Hirshfeld_spin": 0.12}], "zero_point_energy_eV": 0.704, "harmonic_wavenumbers_cm⁻¹": "200 201 215 1004 1142 1142 2476 2488 2488", "atoms_Å": "Cu 0.000 0.000 0.000; P 1.158 1.976 0.357; H 1.693 2.682 -0.739; H 2.319 1.976 1.157; H 0.511 3.065 0.977"}}, {"species": "Cu(PH3)⁺", "spin": "singlet", "starts_relaxed": {"by the learned potential": 14, "by DFT": 3}, "in_ωB97X-D3(BJ)": {"parts": [{"part": "Cu", "count": 1, "Hirshfeld_charge_e": 0.61}, {"part": "PH3", "count": 1, "distances_Å": {"Cu–P": 2.224}, "Hirshfeld_charge_e": 0.39}], "zero_point_energy_eV": 0.751, "harmonic_wavenumbers_cm⁻¹": "320 452 452 992 1123 1123 2537 2556 2556", "atoms_Å": "Cu 0.000 0.000 0.000; P 1.137 1.884 0.325; H 1.666 2.483 -0.825; H 2.260 1.782 1.157; H 0.420 2.935 0.912"}}, {"species": "Cu(PH3)⁻", "spin": "singlet", "spins_relaxed": ["singlet", "triplet"], "starts_relaxed": {"by the learned potential": 20, "by DFT": 6}, "in_ωB97X-D3(BJ)": {"parts": [{"part": "Cu", "count": 1, "Hirshfeld_charge_e": -0.86}, {"part": "PH3", "count": 1, "distances_Å": {"Cu–P": 4.147}, "Hirshfeld_charge_e": -0.14}], "zero_point_energy_eV": 0.671, "harmonic_wavenumbers_cm⁻¹": "46 123 164 1017 1143 1145 2304 2439 2442", "atoms_Å": "Cu 0.000 0.000 0.000; P 2.784 2.327 -2.009; H 2.852 3.250 -0.936; H 3.879 1.561 -1.538; H 1.799 1.506 -1.387"}}], "run_times": ["search over shapes, conformers and spins, with the learned potential OrbMol-v2 (5 atoms): 14 s on 4 vCPUs (Intel Xeon).", "ωB97X-D3(BJ) relaxations of a neutral species, with its vibrations, and its single points in four functionals and with spin–orbit coupling, and its ions at that structure, its Hartree–Fock orbitals and its dipole in small fields, in PySCF, 3 runs (1 to 5 atoms): 26 to 260 s each on 4 vCPUs (AMD EPYC).", "CCSD(T) in a quadruple-zeta basis, in PySCF, 6 runs (5 atoms): 29 to 137 s each on 8 vCPUs (AMD EPYC, Intel Xeon).", "search over the ions' shapes, conformers and spins, with the learned potential OrbMol-v2, 2 runs (4 to 5 atoms): 14 to 24 s each on 4 vCPUs (AMD EPYC).", "ωB97X-D3(BJ) relaxations of a cation, with its vibrations, and its single points in four functionals and with spin–orbit coupling, in PySCF, 3 runs (1 to 5 atoms): 14 to 77 s each on 4 vCPUs (AMD EPYC).", "ωB97X-D3(BJ) relaxations of an anion, with its vibrations, and its single points in four functionals and with spin–orbit coupling, in PySCF, 2 runs (1 to 5 atoms): 33 to 289 s each on 4 vCPUs (AMD EPYC).", "CCSD(T) in a quadruple-zeta basis, in PySCF, 5 runs (1 to 4 atoms): 8 to 32 s each on 4 vCPUs (AMD EPYC).", "ωB97X-D3(BJ) relaxations of an anion, in PySCF (4 atoms): 18 s on 4 vCPUs (AMD EPYC)."]}